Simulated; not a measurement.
{"material": "anatase TiO₂ with 1 Al for Ti and 1 Cl for O in 16 formula units, in the lowest arrangement found, stress-free", "wanted": "its permittivity, soft modes and gap, as a capacitor's dielectric", "series": ["anatase TiO₂ with 1 Al for Ti in 16 formula units, made neutral, in the lowest arrangement found, stress-free: what makes it neutral changes", "anatase TiO₂ with n times 1 Al for Ti and 1 Cl for O, in the lowest arrangement found, stress-free: the share changes", "anatase TiO₂ with 1 M for Ti and 1 Cl for O in 16 formula units, in the lowest arrangement found, stress-free: M changes"], "method": "Plane-wave PAW DFT in VASP 6.6.1 (a patched build, r10), at 0 K and without spin, in a neutral periodic cell, Ti₁₅AlO₃₁Cl. It has a cutoff of 600 eV, mostly the GW potentials, a correction for Pulay stress, and 4 k-points, moved a quarter of a step off Γ. The learned potential PET-MAD relaxed all 9 distinct arrangements of the added and missing atoms. It then searched for distortions from 196 shaken starts, and PBEsol relaxed its lowest 3 minima and went on from the lowest. The arrangements had two searches, of which the second and longer favoured symmetric ones, and replaced the first only if PBEsol put it 3 meV per formula unit lower. Each functional relaxed the atoms and the lattice itself, and went on downhill wherever a vibration at Γ was unstable, alone or with a strain, whose stiffness was taken from the learned potential. So only distortions with this cell's period were tried. Force constants are by central differences: along all 141 directions in PBEsol, and along the soft and polar ones (28 in r²SCAN+rVV10 and 31 in the LDA) in the others, with PBEsol's between the rest. Optical permittivities and Born charges are by perturbation theory, which VASP doesn't have for meta-GGAs. So each permittivity that is labelled r²SCAN+rVV10 has that functional's structure and forces, but PBEsol's optical part and Born charges on that structure. For fields of 1 MV/cm, the atoms are relaxed at fixed strain under the field's forces on their zero-field Born charges, with the symmetry that the field leaves. Gaps are on a finer mesh through Γ. A hybrid's is for the r²SCAN+rVV10 structure, as PBEsol's gap there plus the hybrid's change from it on a coarse mesh. The dielectric-dependent hybrid is PBE0 with its share of exact exchange set to 1 over PBEsol's mean optical permittivity there.", "definitions": "Permittivities are relative and at fixed strain, for one domain with classical ions at 0 K, and have no part from moving walls, hopping defects or carriers. a, b and c are the conventional axes of the ideal anatase structure, as this cell deforms them. Where it shears them, values along a, b and c are along the three perpendicular directions that lie nearest to them. A mean is a third of the trace. A numerical range is for every force constant being 0.1 eV/Å² stiffer or softer, and a permittivity is given as over a value where a direction that carries a dipole is too flat to resolve. The permittivity between two fields is the change in electric displacement over the change in field, each applied to the relaxed cell. An axis's soft mode is the lowest transverse vibration that gives at least a tenth of the ions' permittivity along it, or else the one that gives most. Where several give about a tenth, a slight change in the forces can change which that is. A negative frequency is an imaginary one. A polar distortion is one that allows a polarisation which the ions on their ideal sites wouldn't, and may be only a dopant's off-centring. Shifts are from the nearest ideal sites, less the anions' mean shift. Their polarisation has no part from the electrons, and includes that of the atoms that move around a dopant or vacancy, which isn't ferroelectricity. Space groups hold within 0.012 Å, and coordinations are Hoppe's effective ones. A cell's framework is the bonds of the cations on Ti's sites, up to 1.3 times each one's mean length. The cell counts as its phase while it keeps most of the ideal framework's bonds, gains few others, and keeps roughly its shape, so it may be tilted, distorted, or rebuilt around a dopant.", "known_errors": ["Against measurements, where the first method is judged by marks that were set beforehand. In these checks alone, a cell with any polar distortion counts as having a 1/ε of 0, since none of the measured crystals is ferroelectric.", "1/ε of rutile, anatase, SnO₂ and GeO₂ at room temperature, in r²SCAN+rVV10, PBEsol and the LDA: 7 values are off by a mean 27%, 31% and 21%, or with signs −23%, −31% and −19% (mark 20%). That misses.", "1/ε of rutile, titanates and BaZrO₃ under 50 K, in r²SCAN+rVV10, PBEsol and the LDA: 6 values are off by a mean 32%, 49% and 31%, or with signs −27%, −49% and −2.7% (mark 20%). That misses.", "1/ε between undoped oxides or their axes, in r²SCAN+rVV10, PBEsol and the LDA: 20 changes are off by 23%, 24% and 26% of their mean size (mark 50%); the sign is right in 20, 20 and 20 of 20 (mark 80%). That passes. Scored again afterwards, with each polar cell's own permittivity: 20 changes are off by 24%, 26% and 26% of their mean size; the sign is right in 20, 19 and 20 of 20.", "1/ε with doping or alloying, in rutile, perovskites and MgO, where Al in rutile has only a sign, in r²SCAN+rVV10, PBEsol and the LDA: 7 changes are off by 132%, 122% and 136% of their mean size (mark 50%); the sign is right in 8, 5 and 7 of 10 (mark 80%). That misses. Scored again afterwards, with each polar cell's own permittivity: 7 changes are off by 62%, 72% and 63% of their mean size; the sign is right in 8, 6 and 7 of 10.", "SrTiO₃'s permittivity between ±1 MV/cm at room temperature, from a fit that is probably extrapolated, and which of two directions in rutile a field lowers more, in r²SCAN+rVV10, PBEsol and the LDA: 1 value is off by 39%, 54% and 17%, or with signs 39%, 54% and 17% (mark 30%); the sign is right in 1, 1 and 1 of 1 (mark 100%). That misses.", "Undoped oxides' soft modes at room temperature, in r²SCAN+rVV10, PBEsol and the LDA: 11 values are off by a mean 17%, 27% and 15%, or with signs −14%, −27% and −9% (mark 15%). That misses.", "Undoped oxides' lattice constants at room temperature, in r²SCAN+rVV10, PBEsol and the LDA: 12 values are off by a mean 0.2%, 0.3% and 1.2%, or with signs −0.2%, −0.3% and −1.2% (mark 0.5%). That passes.", "Undoped oxides' optical permittivity, which for the first method is PBEsol's on its structure, in r²SCAN+rVV10, PBEsol and the LDA: 7 values are off by a mean 15%, 16% and 15%, or with signs 15%, 16% and 15% (mark 10%). That misses.", "Undoped oxides' gaps, mostly optical ones, in HSE06, the dielectric-dependent hybrid, r²SCAN+rVV10, PBEsol and the LDA: 18 values are off by a mean 8%, 6%, 29%, 42% and 40%, or with signs −2.6%, 3.0%, −29%, −42% and −40% (mark 10%); 11 changes are off by 38%, 20%, 38%, 48% and 43% of their mean size (mark 50%); the sign is right in 10, 11, 10, 9 and 10 of 11 (mark 80%). That passes.", "A ferroelectric cell's permittivity is that of one frozen domain. So a dopant or strain that makes it more polar can lower it here, and yet raise it at room temperature, by bringing the Curie point nearer. No such permittivity has a check against measurements.", "A finer k-mesh moved a soft mode's force constant by up to 0.1 eV/Å² in rutile, anatase and SrTiO₃, which is about 3% of a permittivity of 100, and 30% of one of 1,000. Equivalent axes can differ by as much. Four cases were repeated whole on finer meshes, which moved their gaps by under 1%.", "In the first 63 repeats in Quantum ESPRESSO, with other potentials, PBEsol's 1/ε differed by a median 3%. Soft crystals differed more: KTaO₃'s permittivity was about 330 here and 2,500 there, and BaO's 109 and 75.", "A doped cell is one arrangement, and not an average over them. So the arrangement, and the cell's shape, can decide the sign of a change, and of a trend with the share.", "The learned potential slightly favours polar forms. Of the first 135 cells that were searched again from another seed, two ended lower, by 1 and 4 meV per formula unit. "], "doubts": ["Some of these results are doubtful; see the notes after them."], "static_permittivity_along_a_b_c": {"r²SCAN+rVV10": [48.6, 91.9, 29.0], "PBEsol": [51.4, 79.5, 29.5], "LDA": [44.5, 72.7, 26.1]}, "mean_static_permittivity": {"r²SCAN+rVV10": 56.5, "PBEsol": 53.5, "LDA": 47.7}, "principal_static_permittivities": {"r²SCAN+rVV10": [26.6, 48.6, 94.2], "PBEsol": [28.2, 51.5, 80.7], "LDA": [25.3, 44.5, 73.5]}, "optical_permittivity_along_a_b_c": {"PBEsol on the r²SCAN+rVV10 structure": [6.66, 6.52, 6.1], "PBEsol": [6.63, 6.48, 6.08], "LDA": [6.69, 6.57, 6.11]}, "along b (the most polarisable axis in PBEsol)": {"static_permittivity's_numerical_range": {"r²SCAN+rVV10": [84.9, 104], "PBEsol": [77.0, 82.3], "LDA": [69.4, 77.1]}, "permittivity_between_fields_of_±1_MV_per_cm": {"r²SCAN+rVV10": 83.0, "PBEsol": 93.3, "LDA": 69.5}, "polarisation_gained_in_each_field_uC_per_cm2": {"r²SCAN+rVV10": [8.18, 6.35], "PBEsol": [9.81, 6.54], "LDA": [6.57, 5.56]}, "energy_stored_in_each_field_J_per_cm3": {"r²SCAN+rVV10": [3.21, 3.03], "PBEsol": [4.69, 3.19], "LDA": [3.17, 2.66]}}, "soft_mode_along_a_b_c_per_cm": {"r²SCAN+rVV10": [273, 46, 46], "PBEsol": [252, 185, 324], "LDA": [267, 63, 349]}, "its_share_of_the_ions'_permittivity": {"r²SCAN+rVV10": [0.27, 0.23, 0.15], "PBEsol": [0.15, 0.13, 0.1], "LDA": [0.22, 0.18, 0.2]}, "the_cell's_lowest_and_highest_optical_vibration_per_cm": {"PBEsol": [65, 930]}, "gap_eV": {"r²SCAN+rVV10": 2.5, "PBEsol": 2.12, "LDA": 2.09, "HSE06": 3.66, "dielectric-dependent hybrid": 3.52}, "dielectric-dependent_hybrid's_share_of_exact_exchange": 0.156, "space_group": {"r²SCAN+rVV10": "P1, with a polar distortion", "PBEsol": "P1, with a polar distortion", "LDA": "P1, with a polar distortion"}, "a_b_c_A": {"r²SCAN+rVV10": [3.757, 3.826, 9.517], "PBEsol": [3.756, 3.822, 9.538], "LDA": [3.728, 3.787, 9.454]}, "angles_deg": {"r²SCAN+rVV10": [89.8, 90.2, 90.1], "PBEsol": [89.9, 90.2, 90.0], "LDA": [89.8, 90.2, 90.0]}, "volume_per_formula_unit_A3": {"r²SCAN+rVV10": 34.2, "PBEsol": 34.23, "LDA": 33.37}, "mean_polar_shift_of_Ti_along_a_b_c_A": {"r²SCAN+rVV10": [-0.026, 0.01, 0.026], "PBEsol": [-0.028, 0.007, 0.023], "LDA": [-0.027, 0.011, 0.023]}, "polarisation_of_the_ions'_shifts_by_formal_charges_uC_per_cm2": {"r²SCAN+rVV10": 4.5, "PBEsol": 4.4, "LDA": 4.3}, "what_explains_them_in_r²SCAN+rVV10": {"by_element": {"Ti": {"mean_bond_A": 1.945, "shortest_bond_A": 1.767, "coordination": 5.8, "largest_shift_A": 0.3, "mean_PBEsol_born_charge_along_a_b_c_e": [6.44, 6.16, 5.59]}, "Al": {"mean_bond_A": 1.884, "shortest_bond_A": 1.745, "coordination": 5.1, "largest_shift_A": 0.19, "mean_PBEsol_born_charge_along_a_b_c_e": [3.65, 3.71, 3.46]}, "O": {"largest_shift_A": 0.34, "mean_PBEsol_born_charge_along_a_b_c_e": [-3.22, -3.04, -2.78]}, "Cl": {"largest_shift_A": 0.69, "mean_PBEsol_born_charge_along_a_b_c_e": [-0.45, -1.77, -1.14]}}, "framework's_bonds": {"ideal": 96, "lost": 0, "new": 0}, "valence_edge": {"over_the_mean_potential_at_the_oxygen_cores_eV": 122.35, "elements'_shares": {"O": 0.97}}, "conduction_edge": {"over_the_mean_potential_at_the_oxygen_cores_eV": 124.86, "elements'_shares": {"Ti": 0.97}}}, "changes": {"from": "anatase TiO₂, stress-free", "1000 over the mean static permittivity": {"r²SCAN+rVV10": -3.3, "PBEsol": -0.6, "LDA": -1.5, "methods_agree_on_the_sign": "yes"}, "the permittivity between fields of ±1 MV/cm along the most polarisable axis": {"r²SCAN+rVV10": 25.7, "PBEsol": 30.7, "LDA": 16.4, "methods_agree_on_the_sign": "yes"}, "the gap, in eV": {"r²SCAN+rVV10": -0.05, "PBEsol": -0.02, "LDA": -0.02, "HSE06": -0.03, "dielectric-dependent hybrid": 0.02, "methods_agree_on_the_sign": "too close to tell"}}, "r²SCAN+rVV10_structure": {"cell_A": [[7.515, -0.004, -0.01], [-0.004, 7.652, 0.014], [-0.013, 0.017, 9.517]], "fractional_positions": {"Ti": "0.9950 0.9976 0.0043; 0.2389 0.2864 0.4950; 0.9977 0.2472 0.2463; 0.2467 0.9925 0.7605; 0.9957 0.5026 0.0055; 0.0022 0.7493 0.2548; 0.2473 0.5004 0.7551; 0.5026 0.9968 0.0073; 0.7434 0.2551 0.5020; 0.5010 0.2497 0.2472; 0.7445 0.0006 0.7470; 0.5013 0.5012 0.0015; 0.7497 0.7496 0.5011; 0.4996 0.7411 0.2541; 0.7510 0.5014 0.7475", "Al": "0.2453 0.7261 0.4944", "O": "0.0116 0.9983 0.2082; 0.2449 0.2498 0.7003; 0.9997 0.2398 0.4575; 0.2480 0.9956 0.9581; 0.9987 0.2489 0.0424; 0.2487 0.2668 0.2886; 0.9962 0.0035 0.7917; 0.9866 0.4988 0.2102; 0.2445 0.7559 0.7011; 0.0034 0.7627 0.4595; 0.2485 0.4995 0.9597; 0.2253 0.5078 0.5458; 0.0004 0.7491 0.0429; 0.2508 0.7282 0.2957; 0.9978 0.5005 0.7958; 0.4909 0.9979 0.2121; 0.7439 0.2510 0.7083; 0.5040 0.2939 0.4544; 0.7492 0.9974 0.9632; 0.7338 0.0021 0.5426; 0.4974 0.2485 0.0424; 0.7495 0.2357 0.2911; 0.4998 0.0024 0.7979; 0.5145 0.4982 0.2041; 0.7465 0.7512 0.7092; 0.5040 0.7102 0.4585; 0.7484 0.4996 0.9584; 0.7751 0.5006 0.5447; 0.4969 0.7487 0.0427; 0.7508 0.7599 0.2931; 0.4975 0.5015 0.7898", "Cl": "0.3310 0.9985 0.5065"}}, "notes_on_the_results": {"doubts": ["In r²SCAN+rVV10, PBEsol and the LDA the cell is polar, so its permittivity may be a frozen ferroelectric's, and far from that at room temperature."]}, "run_times": ["a search with the learned potential PET-MAD (48 atoms): 373 s on 16 vCPUs (AMD EPYC).", "a search with the learned potential PET-MAD (48 atoms): 370 s on 32 vCPUs (AMD EPYC).", "PBEsol relaxation in VASP, 5 runs (48 atoms): 323 to 1,236 s each on 32 vCPUs (AMD EPYC).", "PBEsol forces on displaced atoms in VASP, 11 runs (48 atoms): 1,349 to 3,230 s each on 32 vCPUs (AMD EPYC, Intel Xeon).", "r²SCAN+rVV10 relaxation in VASP, 2 runs (48 atoms): 1,147 to 1,698 s each on 32 vCPUs (AMD EPYC, Intel Xeon).", "PBEsol permittivity and Born charges by perturbation theory in VASP, 2 runs (48 atoms): 2,072 to 2,652 s each on 32 vCPUs (AMD EPYC, Intel Xeon).", "r²SCAN+rVV10 forces on displaced atoms in VASP, 10 runs (48 atoms): 714 to 2,133 s each on 32 vCPUs (AMD EPYC, Intel Xeon).", "r²SCAN+rVV10 relaxation under constant forces in VASP, 5 runs (48 atoms): 894 to 1,425 s each on 32 vCPUs (AMD EPYC, Intel Xeon).", "r²SCAN+rVV10 levels on a fine mesh in VASP (48 atoms): 1,684 s on 32 vCPUs (AMD EPYC).", "PBEsol relaxation under constant forces in VASP, 2 runs (48 atoms): 489 to 990 s each on 32 vCPUs (AMD EPYC).", "PBEsol levels on a fine mesh in VASP, 2 runs (48 atoms): 563 to 2,002 s each on 32 vCPUs (Intel Xeon).", "LDA relaxation in VASP (48 atoms): 532 s on 32 vCPUs (AMD EPYC).", "LDA forces on displaced atoms in VASP, 7 runs (48 atoms): 218 to 1,939 s each on 32 vCPUs (AMD EPYC, Intel Xeon).", "LDA permittivity and Born charges by perturbation theory in VASP (48 atoms): 1,277 s on 32 vCPUs (Intel Xeon).", "LDA relaxation under constant forces in VASP, 2 runs (48 atoms): 390 to 659 s each on 32 vCPUs (AMD EPYC).", "LDA levels on a fine mesh in VASP (48 atoms): 925 s on 32 vCPUs (AMD EPYC).", "HSE06 single point in VASP (48 atoms): 1,903 s on 32 vCPUs (AMD EPYC).", "dielectric-dependent hybrid single point in VASP (48 atoms): 1,266 s on 32 vCPUs (AMD EPYC)."]}